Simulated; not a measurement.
{"formula": "B6P", "space_group": "R-3m", "property": "sound speeds, the Debye temperature, and rough estimates of the thermal conductivity", "method": {"name": "Christoffel's equation for sound, starting from the crystal as relaxed in LAK", "program": "VASP 6.6.1", "run_in": "LAK", "by_quantity": ["Debye temperature, longitudinal speed of sound, transverse speed of sound: LAK, from the elastic constants"], "in_general": "The elastic constants, from strained cells in the ground state's own method, give the speeds and the Debye temperature. Cahill's model gives the conductivity of a glass, and Slack's formula a rough one for the crystal, with no scattering calculated and the anharmonicity guessed from Poisson's ratio. In our test on 51 measured crystals, with r²SCAN's elastic constants, Slack's was typically off by a factor of 2.6, either way. The ground state's own program gives the stresses. Our own scripts fit the elastic constants to them, and apply the published formulas."}, "structure": {"cell": {"a": 5.995, "c": 11.891}, "sites": [["B", "18h", 0.1047, 0.8953, 0.383], ["B", "18h", 0.1556, 0.8444, 0.5285], ["P", "6c", 0, 0, 0.0946]], "relaxed_in": "LAK", "starting_structure": "a calculated one from the Materials Project"}, "values": {"longitudinal_sound_speed_of_a_polycrystal_in_km/s": 13.76, "shear_sound_speed_of_a_polycrystal_in_km/s": 9.07, "Debye_mean_of_the_sound_speeds_in_km/s": 9.92, "highest_sound_speed_in_any_direction_in_km/s": 14.1, "lowest_sound_speed_in_any_direction_in_km/s": 8.86, "acoustic_impedance_of_a_polycrystal_in_MRayl": 35.5, "Debye_temperature_from_the_elastic_constants_in_K": 1430, "least_lattice_thermal_conductivity_at_300_K_by_Cahill's_model_in_W/(m_K)": 1.78, "lattice_thermal_conductivity_at_300_K_by_Slack's_formula_in_W/(m_K)": 156.7}, "notes_on_the_results": {"notes": ["Sound, from the elastic constants by VASP's LAK: in a polycrystal 13.76 km/s lengthwise and 9.07 in shear, from a bulk modulus of 206 GPa, a shear modulus of 212 GPa and a density of 2.58 g/cm³. Its acoustic impedance is 35.5 MRayl.", "The three waves' speeds in km/s are 13.99, 9.33 and 8.93 along a; 13.08, 9.16 and 9.16 along c. Over all directions they range from 8.86 to 14.10.", "Debye temperature: 1430 K, from a mean speed of 9.92 km/s, which is over the single crystal's directions and weights the slowest waves most.", "Cahill's model gives 1.78 W/(m K) at 300 K for the conductivity that its lattice would have as a glass, which is roughly the least that it could have.", "Slack's formula gives 160 W/(m K) at 300 K, for 14 atoms in the primitive cell and a Grüneisen parameter of 1.01, which is only guessed from Poisson's ratio, 0.12. No scattering of phonons was calculated."]}, "run_times": {"this_calculation": ["The learned potential PET-OMat, finite-difference Hessian to precondition DFT's relaxation, 4 runs (14 atoms): 10 to 12 s each on 4 vCPUs (AMD EPYC), summing to 44 s.", "VASP, LAK relaxation in a fixed cell for the elastic constants, 4 runs (14 atoms, 175 k-points, 3 steps): 92 s to 1.8 min each on 16 vCPUs, summing to 6.9 min.", "Together these used 1.9 vCPU-hours."]}}